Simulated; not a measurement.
{"formula": "ZnSiN2", "space_group": "Pna2_1", "property": "elastic stiffness", "method": {"name": "r²SCAN, from the stresses under strains of about 1% with the atoms relaxed, at 0 K", "program": "dft", "known_error": "In our tests of r²SCAN on semiconductors and insulators without moments, the bulk modulus was typically 6% from the measured one (167 crystals), and the shear modulus 4%, mostly too high (57)."}, "notes": ["The constants are the independent ones, in Voigt's notation, with x along a and y in the plane of a and b.", "The first three moduli are a polycrystal's, as Hill's means of Reuss's and Voigt's bounds, and they give the sound speeds and the Debye temperature. The hydrostatic bulk modulus is a single crystal's, in the limit of zero pressure. The minimum conductivity is Cahill's estimate of what vibrations alone would carry in the same solid fully disordered, at high temperature, and isn't the crystal's.", "An elastically stable crystal can still have unstable vibrations.", "The remaining notes are on the crystal's structure and ground state.", "The gap in r²SCAN is typically 20 to 30% too narrow, by our tests."], "structure": {"cell": {"a": 5.235, "b": 6.254, "c": 5.022}, "sites": [["Zn", "4a", 0.0837, 0.1245, 0], ["Si", "4a", 0.0727, 0.6251, 0.0009], ["N", "4a", 0.0555, 0.5988, 0.3468], ["N", "4a", 0.1077, 0.1519, 0.4055]], "relaxed_in": "r²SCAN", "starting_structure": "a calculated one from the Materials Project"}, "values": {"bulk_modulus_GPa": 214, "shear_modulus_GPa": 127, "young_modulus_GPa": 318, "poisson_ratio": 0.25, "elastically_stable": true, "elastic_constants_GPa": {"C11": 394, "C12": 146, "C13": 94.7, "C22": 374, "C23": 114, "C33": 452, "C44": 120, "C55": 102, "C66": 134}, "density_g_per_cm3": 4.91, "hydrostatic_bulk_modulus_GPa": 214, "bulk_modulus_bounds_GPa": [214, 214], "shear_modulus_bounds_GPa": [125, 129], "universal_anisotropy_index": 0.15, "bulk_over_shear_modulus": 1.69, "young_moduli_along_x_y_z_GPa": [331, 305, 410], "linear_compressibilities_along_x_y_z_per_TPa": [1.59, 1.61, 1.47], "longitudinal_sound_speed_km_per_s": 8.84, "transverse_sound_speed_km_per_s": 5.09, "mean_sound_speed_km_per_s": 5.65, "debye_temperature_K": 773, "minimum_lattice_thermal_conductivity_W_per_m_K": 2.2}, "ground_state": {"method": "r²SCAN", "program": "dft", "energy_above_hull_meV_per_atom": 0, "magnetic_order": "none"}, "run_times": {"this_property": ["r²SCAN relaxation in a fixed cell for the elastic constants, 6 runs (16 atoms, 120 k-points): from 20 s to 77 s (both of those: 5 steps) on 16 vCPUs, summing to 3.4 min."]}}